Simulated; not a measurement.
{"formula": "Na2PtF6", "space_group": "P321", "property": "refractive index and optical absorption", "method": {"name": "r²SCAN by independent particles, moved to HSE06's gap, without excitons, local fields, phonons or spin–orbit coupling", "program": "dft", "known_error": "In our tests on 54 crystals with direct gaps over 1.2 eV, it missed the refractive index measured below the gap by 3% on average, while Abbe numbers were about a quarter too high, and absorption near the edge was often only half the measured."}, "notes": ["If p, d or f levels of Pt form a band edge, spin–orbit coupling mixes them, which can brighten a weak or forbidden transition, though not one that parity forbids.", "If this gap lies between the filled and the empty d levels of Pt, excitations within that shell can absorb light far below it.", "The onsets share the error of HSE06's gap. We have no test on such crystals, and in our tests on nine compounds of Pd, Pt or Ir without moments, none an oxide, fluoride or chloride, HSE06 missed the measured gap by 0.3 eV on average, either way.", "The remaining notes are on the crystal's structure and ground state.", "In our tests on compounds of Rh, Ir, Pd, Pt or Au with oxygen or a halogen, the gap in r²SCAN was typically 30 to 50% narrower than HSE06's, which may itself be too wide.", "With spin–orbit coupling a gap in r²SCAN is usually too narrow, so it needn't be nearer the real one than the gap without."], "caution": "Some of these results are doubtful; see the notes after them.", "values": {"refractive_index_at_long_wavelengths": 1.52, "electronic_permittivity": 2.31, "refractive_index_at_589_nm": 1.53, "refractive_index_at_589_nm_by_polarisation": {"across c": 1.54, "along c": 1.52}, "birefringence_at_long_wavelengths": 0.021, "birefringence_at_589_nm": 0.023, "abbe_number": 49, "onset_of_direct_absorption_at_1_per_μm_eV": 5.14, "onset_above_band_gap_eV": 0.1, "onset_of_direct_absorption_at_10_per_μm_eV": 7.68, "direct_absorption_at_589_nm_per_μm": 0, "efficiency_of_an_ideal_solar_cell_0.5_μm_thick_by_direct_absorption_percent": 0.0}, "measured": ["Measured: refractive index 1.469 (single crystal, middle principal value).", "Measured: refractive index 1.448 (single crystal, least principal value)."], "structure": {"cell": {"a": 9.301, "c": 5.11}, "sites": [["Na", "3e", 0.3676, 0, 0], ["Na", "3f", 0.7014, 0, 0.5], ["Pt", "1a", 0, 0, 0], ["Pt", "2d", "1/3", "2/3", 0.4967], ["F", "6g", 0.095, 0.2016, 0.2086], ["F", "6g", 0.1348, 0.5849, 0.2821], ["F", "6g", 0.2208, 0.4671, 0.7107]], "relaxed_in": "r²SCAN", "starting_structure": "a calculated one from the Materials Project"}, "ground_state": {"method": "r²SCAN", "program": "dft", "energy_above_hull_meV_per_atom": 0, "magnetic_order": "none"}, "notes_on_the_results": {"notes": ["Every transition is moved up by 1.72 eV, which makes the least direct gap 5.06 eV, as in HSE06. The band gap in HSE06 is 5.03 eV, and without phonons nothing is absorbed between the two.", "The transition across r²SCAN's least direct gap, at A, is forbidden or nearly so: its Kane energy 2|p|²/m is under 0.01 eV. The first transition at that point whose mean Kane energy is 1 eV or more lies 2.85 eV higher.", "The polarisations' onsets lie close together: their spread, from where one reaches 1 per μm to where all do, is 0.03 eV.", "Up to 12 eV, the mean ε₂, smoothed, has peaks of 0.30 at 5.3 eV, 4.8 at 8.0 eV and 13 at 9.0 eV.", "Spin–orbit coupling, which is left out, narrows the least direct gap by 0.24 eV, and may move the onsets by as much."]}, "run_times": {"this_property": ["HSE06 single point with band energies (27 atoms, 16 k-points, bands at 3 k-points): 60 s on 16 vCPUs (AMD EPYC).", "r²SCAN single point with independent-particle optics, 2 runs (27 atoms, 45 k-points): 53 s (1 k-point for the optics, 58 empty bands) and 54 min (97 empty bands) on 4 vCPUs (AMD EPYC).", "Together these used 3.9 vCPU-hours."]}}